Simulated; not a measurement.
{"formula": "LaIn2Ge2", "space_group": "P-3m1", "property": "orbital make-up of the electronic states", "method": {"name": "r²SCAN, with Löwdin's projections of the states", "program": "our DFT code", "known_error": "In our tests on 61 crystals, our DFT code and VASP agreed within 0.05 eV on a centre and 1 point on a share nine times in ten, but another choice of orbitals often changes a share by 10 to 60% of itself, and typically moves a centre by 0.1 eV, or by 0.3 for an early metal's d and 0.7 for a metal's p."}, "notes": ["Our DFT code projects the states on free atoms' orbitals, made orthogonal by Löwdin's method, and our own script averages over energy, so counts and shares are approximate.", "A shell's centre is the mean energy of the middle 80% of its filled states, over all its element's atoms, and its marks are the means around their 10% and 90% points. Its count includes its share of the bonds, so a formally empty shell has one too.", "Energies are from the Fermi level, and states are counted down to −12 eV, or −17 for La 5d, In 5s, In 5p, Ge 4s and Ge 4p. A shell may have gaps between its marks, so its centre is a mean and needn't be a level. Weight in a distant band can pull a mark far out, and the centre too.", "Densities of states are of both spins, and are converged to about 5%, except beside narrow peaks and in dips. Those at the Fermi level are averaged over about 0.1 eV, so beside a steep edge they take in its tail.", "The rest of the states lies in shells that aren't named, such as most elements' outer s, or in no orbital, as between the atoms. Most metals' empty p shells aren't projected on, so their neighbours' counts and shares take in part of that weight.", "The d shell of La is wide enough to take in part of the neighbours' states, so its weight in the filled states and at the Fermi level can be too high.", "The f shell of La is empty in the free atom, so its count is mixed in from other states, and its weight in the filled states and at the Fermi level depends much on the projection.", "These states are calculated without spin–orbit coupling, which would split In 5p."], "values": {"filled_shells": {"La 5d": {"electrons_per_atom": 2.0, "centre_eV": -2.84, "lower_mark_eV": -7.7, "upper_mark_eV": -0.6}, "La 4f": {"electrons_per_atom": 0.2, "centre_eV": -1.69, "lower_mark_eV": -4.8, "upper_mark_eV": -0.3}, "In 5s": {"electrons_per_atom": 1.1, "centre_eV": -5.98, "lower_mark_eV": -10.2, "upper_mark_eV": -1.6}, "In 5p": {"electrons_per_atom": 1.7, "centre_eV": -4.27, "lower_mark_eV": -9.5, "upper_mark_eV": -1.4}, "Ge 4s": {"electrons_per_atom": 1.3, "centre_eV": -8.7, "lower_mark_eV": -10.5, "upper_mark_eV": -4.3}, "Ge 4p": {"electrons_per_atom": 2.9, "centre_eV": -2.97, "lower_mark_eV": -6.0, "upper_mark_eV": -1.2}}, "states_at_the_fermi_level_per_eV_per_atom": 0.37, "mean_states_per_eV_per_atom_in_ranges_from_the_fermi_level": {"−1.5 to 0 eV": 0.29, "−0.3 to 0 eV": 0.38, "0 to 0.3 eV": 0.37, "0 to 1.5 eV": 0.8}, "shares_at_the_fermi_level_percent": {"La 5d": 30, "In 5s": 19, "Ge 4p": 19, "In 5p": 19, "La 4f": 5, "Ge 4s": 4, "the rest": 4}, "states_at_the_fermi_level_per_eV_per_atom_of_its_element": {"La 5d": 0.55, "La 4f": 0.087, "In 5s": 0.18, "In 5p": 0.17, "Ge 4s": 0.04, "Ge 4p": 0.18}}, "structure": {"cell": {"a": 4.645, "c": 6.994}, "sites": [["La", "1a", 0, 0, 0], ["In", "2d", "1/3", "2/3", 0.3518], ["Ge", "2d", "1/3", "2/3", 0.7499]], "relaxed_in": "r²SCAN", "starting_structure": "a calculated one from the Alexandria database"}, "ground_state": {"method": "r²SCAN", "program": "our DFT code", "energy_above_hull_meV_per_atom": 8, "magnetic_order": "none"}, "notes_on_the_results": {"notes": ["Within 1.5 eV of the Fermi level the density of states, per eV and atom and averaged over about 0.1 eV, is highest (2.60) at the upper end of that range. Within 1.5 eV of the Fermi level it is lowest (0.13) at −0.65 eV."]}, "run_times": {"this_property": ["Our DFT code, r²SCAN single point with density of states (5 atoms, 405 k-points, 2,560-point k-mesh for the density of states): 30 s on 4 vCPUs (AMD EPYC)."]}}